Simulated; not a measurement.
{"formula": "Cs3NaPt2(CN)8·3H2O", "space_group": "C2/c", "property": "orbital make-up of the electronic states", "method": {"name": "r²SCAN+rVV10, with Löwdin's projections of the states", "program": "our DFT code", "known_error": "In our tests on 61 crystals, our DFT code and VASP agreed within 0.05 eV on a centre and 1 point on a share nine times in ten, but another choice of orbitals often changes a share by 10 to 60% of itself, and typically moves a centre by 0.1 eV, or by 0.3 for an early metal's d and 0.7 for a metal's p."}, "notes": ["Our DFT code projects the states on free atoms' orbitals, made orthogonal by Löwdin's method, and our own script averages over energy, so counts and shares are approximate.", "A shell's centre is the mean energy of the middle 80% of its filled states, over all its element's atoms, and its marks are the means around their 10% and 90% points. Its count includes its share of the bonds, so a formally empty shell has one too.", "What a shell has below the lowest energy that is counted, as in the 2s bands of N, O and F, is left out, so its count can be short.", "Energies are from the valence-band top, and states are counted down to −12 eV, or −17 for Cs 5p. A shell may have gaps between its marks, so its centre is a mean and needn't be a level. Weight in a distant band can pull a mark far out, and the centre too.", "The shares of the highest filled and the lowest empty state are means over any states that are degenerate with them. Those within 0.3 eV can differ, since a flatter band nearby can outweigh that state.", "The rest of the states lies in shells that aren't named, such as most elements' outer s, or in no orbital, as between the atoms. Most metals' empty p shells aren't projected on, so their neighbours' counts and shares take in part of that weight.", "The empty d shell of Cs isn't projected on, so the other atoms' shares take in part of that weight.", "These states are calculated without spin–orbit coupling, which would split Cs 5p and Pt 5d.", "The remaining notes are on the crystal's structure and ground state.", "In our tests on compounds of Rh, Ir, Pd, Pt or Au with oxygen or a halogen, the gap in r²SCAN+rVV10 was typically 30 to 50% narrower than HSE06's, which may itself be too wide.", "With spin–orbit coupling a gap in r²SCAN+rVV10 is usually too narrow, so it needn't be nearer the real one than the gap without."], "caution": "The crystal's structure or ground state is in some doubt; see the notes after the results.", "structure": {"cell": {"a": 17.391, "b": 6.99, "c": 18.188, "beta": 118.66}, "sites": [["Cs", "4e", 0, 0.6728, 0.25], ["Cs", "8f", 0.1118, 0.2657, 0.4826], ["Na", "4c", 0.25, 0.25, 0], ["Pt", "8f", 0.2348, 0.0181, 0.7427], ["C", "8f", 0.1096, 0.0297, 0.6574], ["C", "8f", 0.1414, 0.4786, 0.1696], ["C", "8f", 0.1973, 0.0171, 0.8295], ["C", "8f", 0.2264, 0.4858, 0.3431], ["O", "4e", 0, 0.2459, 0.25], ["O", "8f", 0.1157, 0.261, 0.9983], ["N", "8f", 0.0354, 0.0484, 0.6107], ["N", "8f", 0.069, 0.4729, 0.1164], ["N", "8f", 0.1734, 0.017, 0.8794], ["N", "8f", 0.2019, 0.4913, 0.3924], ["H", "8f", 0.0504, 0.1628, 0.2697], ["H", "8f", 0.0634, 0.191, 0.959], ["H", "8f", 0.103, 0.3016, 0.0423]], "relaxed_in": "r²SCAN+rVV10", "starting_structure": "a measured one from the Crystallography Open Database"}, "values": {"filled_shells": {"Cs 5p": {"electrons_per_atom": 6.0, "centre_eV": -6.81, "lower_mark_eV": -7.1, "upper_mark_eV": -5.5}, "Pt 5d": {"electrons_per_atom": 8.6, "centre_eV": -2.96, "lower_mark_eV": -7.6, "upper_mark_eV": -1.0}, "C 2p": {"electrons_per_atom": 2.6, "centre_eV": -3.96, "lower_mark_eV": -7.7, "upper_mark_eV": -2.3}, "O 2p": {"electrons_per_atom": 5.0, "centre_eV": -4.16, "lower_mark_eV": -8.0, "upper_mark_eV": -1.8}, "N 2p": {"electrons_per_atom": 3.6, "centre_eV": -3.13, "lower_mark_eV": -5.2, "upper_mark_eV": -1.6}, "H 1s": {"electrons_per_atom": 0.4, "centre_eV": -7.49, "lower_mark_eV": -8.1, "upper_mark_eV": -4.6}}, "shares_within_0.3_eV_of_the_valence_band_top_percent": {"Pt 5d": 75, "C 2p": 4, "N 2p": 2, "the rest": 18}, "shares_within_0.3_eV_of_the_conduction_band_bottom_percent": {"N 2p": 39, "C 2p": 34, "Pt 5d": 1, "the rest": 25}, "shares_of_the_highest_filled_state_percent": {"Pt 5d": 77, "C 2p": 4, "N 2p": 1, "the rest": 18}, "shares_of_the_lowest_empty_state_percent": {"N 2p": 39, "C 2p": 34, "H 1s": 1, "the rest": 26}}, "ground_state": {"method": "r²SCAN+rVV10", "program": "our DFT code", "energy_above_hull_meV_per_atom": 98, "magnetic_order": "none"}, "notes_on_the_results": {"notes": ["The highest energy at which Cs 5p holds most of the states is −6.56 eV, and the next band begins 0.45 eV above that.", "The remaining notes are on the crystal's structure and ground state.", "Its volume ends 5% smaller than in the measured structure from which it began.", "The ground state's band edges weren't searched for again with spin–orbit coupling, so its gap with that may be too wide."]}, "run_times": {"this_property": ["Our DFT code, r²SCAN+rVV10 single point with density of states (62 atoms, 4×4×4 k-mesh, 9×9×9 k-mesh for the density of states): 10 min on 16 vCPUs (AMD EPYC)."]}}